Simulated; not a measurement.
{"formula": "Sc2RhPdGa4", "space_group": "Amm2", "property": "relaxed structure and formation energy", "method": {"name": "r²SCAN", "program": "dft", "known_error": "On alloys and other crystals with few anions or none in our tests, it missed measured formation enthalpies by 0.05 eV per atom and volumes by 1.5% on average. Its competing phases and elements may have used any of our builds. Put on one zero, their energies agreed within 0.13 meV per atom in nine of ten, but about one magnetic run in fifty ended in another state."}, "notes": ["A learned potential took the relaxation's first steps, and DFT finished it. No distortion of lower symmetry was looked for, except any that an order of spins or orbitals brings, so the crystal may be unstable against one.", "The hull is built from a list of measured and predicted phases of these elements, in the same method. Most of those were relaxed by a learned potential and then loosely by DFT, which in a few left the potential's cell as it was.", "In our tests the cohesive energies of 22 transition metals missed by 0.4 eV per atom on average, and a compound carries its elements' errors in proportion.", "The states at the Fermi level are averaged over about 0.1 eV.", "A label such as Sc1 counts that element's sites, in the structure's order.", "The formation energy is relative to hcp Sc (ferromagnetic in r²SCAN, unlike the real metal; the moments lower that metal by about 40 meV per Sc atom), fcc Rh, fcc Pd (ferromagnetic in r²SCAN, unlike the real metal; the moments lower that metal by about 10 meV per Pd atom) and α-Ga.", "Our list of phases has no other structure of this formula, so none was compared."], "structure": {"cell": {"a": 6.465, "b": 4.231, "c": 9.737}, "sites": [["Sc", "2a", 0, 0, 0], ["Sc", "2b", 0.5, 0, 0.1651], ["Rh", "2a", 0, 0, 0.2826], ["Pd", "2b", 0.5, 0, 0.8793], ["Ga", "4c", 0.1988, 0, 0.7105], ["Ga", "4c", 0.2988, 0, 0.4506]], "relaxed_in": "r²SCAN", "before_relaxation": {"source": "a calculated one from the Open Quantum Materials Database", "space_group": "Amm2", "cell": {"a": 6.567, "b": 4.23, "c": 9.797}, "sites": [["Sc", "2a", 0, 0, 0], ["Sc", "2b", 0.5, 0, 0.1611], ["Rh", "2a", 0, 0, 0.2823], ["Pd", "2b", 0.5, 0, 0.8751], ["Ga", "4c", 0.199, 0, 0.7085], ["Ga", "4c", 0.2981, 0, 0.4486]]}}, "values": {"formation_energy_eV_per_atom": -0.804, "energy_above_hull_meV_per_atom": 12, "cohesive_energy_eV_per_atom": 4.42, "band_gap_eV": 0.0, "states_at_fermi_level_per_eV_per_atom": 0.51, "unenhanced_sommerfeld_coefficient_mJ_per_K2_per_mol_of_atoms": 1.19, "density_g_per_cm3": 7.21, "volume_Å3_per_atom": 16.65, "magnetic_order": "none", "dimensions_of_bonding": 3, "is_polar": true, "nearest_neighbours_Å": {"Rh–Ga": 2.53, "Pd–Ga": 2.55, "Sc–Rh": 2.75, "Sc–Pd": 2.78}, "neighbours": {"Sc1": "3 Rh (1 at 2.75 and 2 at 2.99 Å), 10 Ga (4 at 2.90, 2 at 3.10 and 4 at 3.21 Å), 2 Pd at 3.44 Å and 2 Sc at 3.61 Å", "Sc2": "3 Pd (1 at 2.78 and 2 at 2.97 Å), 10 Ga (4 at 2.91, 2 at 3.07 and 4 at 3.24 Å), 2 Rh at 3.43 Å and 2 Sc at 3.61 Å", "Rh": "6 Ga (2 at 2.53 and 4 at 2.57 Å) and 3 Sc (1 at 2.75 and 2 at 2.99 Å)", "Pd": "6 Ga (2 at 2.55 and 4 at 2.58 Å) and 3 Sc (1 at 2.78 and 2 at 2.97 Å)", "Ga1": "1 Pd at 2.55 Å, 2 Ga at 2.57 and 2.61 Å, 2 Rh at 2.57 Å and 5 Sc (2 at 2.91, 1 at 3.10 and 2 at 3.21 Å)", "Ga2": "1 Rh at 2.53 Å, 2 Pd at 2.58 Å, 2 Ga at 2.60 and 2.61 Å and 5 Sc (2 at 2.90, 1 at 3.07 and 2 at 3.24 Å) [2 more Ga at 3.22 Å]"}, "shortest_distances_of_other_pairs_Å": {"Rh–Pd": 3.98}, "lowest_mixture_of_other_formulas": [{"formula": "ScPdGa2", "space_group": "Cmcm", "share_of_atoms": 0.5, "formation_energy_eV_per_atom": -0.793, "structure_is_by_analogy": true}, {"formula": "Sc3RhGa5", "space_group": "P-62m", "share_of_atoms": 0.204, "formation_energy_eV_per_atom": -0.812, "structure_is_by_analogy": true}, {"formula": "Sc2Rh3Ga9", "space_group": "C2/c", "share_of_atoms": 0.159, "formation_energy_eV_per_atom": -0.7, "structure_is_from": "Alexandria"}, {"formula": "ScRh2Ga", "space_group": "Fm-3m", "share_of_atoms": 0.136, "formation_energy_eV_per_atom": -1.038, "structure_is_from": "the Materials Project"}], "energy_above_that_mixture_meV_per_atom": 12}, "notes_on_the_results": {"notes": ["No lower state came from starting with parallel or opposed spins."]}, "run_times": {"relaxation_and_ground_state": ["The learned potential PET-MAD, first guess at the structure, which DFT may not use (8 atoms): 11 s on 4 vCPUs (Intel Xeon).", "r²SCAN single point, 8 runs (8 atoms): from 13 s (288 k-points, light settings) to 29 s (750 k-points) on 4 vCPUs (AMD EPYC), summing to 2.7 min.", "r²SCAN single point, 4 runs (16 atoms, spin-polarised, light settings): from 17 s (120 k-points) to 23 s (144 k-points) on 16 vCPUs (AMD EPYC), summing to 80 s.", "r²SCAN relaxation, 2 runs (8 atoms): 13 s (288 k-points, 6 steps) and 25 s (750 k-points, 4 steps) on 16 vCPUs (AMD EPYC).", "r²SCAN single point with band energies (8 atoms, 320 k-points, bands at 286 k-points): 15 s on 16 vCPUs (AMD EPYC).", "Together these used 47 vCPU-minutes."]}}